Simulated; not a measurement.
{"formula": "SnGeSe2", "space_group": "Pmn2_1", "property": "lattice thermal conductivity", "of": {"temperature_K": 600}, "method": {"name": "the phonons' Boltzmann equation with three-phonon, four-phonon and isotope scattering, and wave-like tunnelling between branches, on forces from r²SCAN+rVV10", "program": "The DFT code, phono3py 4.13 and FourPhonon 1.3, with our own scripts for the force constants", "known_error": "In our test of r²SCAN+rVV10 near 300 K on 14 crystals of layers or chains, and none of molecules, it was typically a factor of 1.4 from the measured value, and mostly too high."}, "notes": ["Sn and Ge are ordered here on sites with like surroundings, over which a real sample may mix them at random. The conductivity is the ordered model's. Scattering by disorder is left out, so the disordered alloy's may be several times lower, above all where it mixes unlike masses.", "The conductivity is a mean over directions, for the perfect lattice as it is at 0 K, whether or not that survives to this temperature.", "The force constants were fitted to the forces in 178 randomly displaced supercells, with Born charges found by perturbation theory with r²SCAN.", "Across weak bonds the value is the least sure: in three layered crystals, other random supercells moved it by 11 to 24%, and the ratio of the best direction to the worst by up to 37%.", "The strongest bonds set the cubic forces' share, which says little of a loosely held atom.", "The carriers' medians are weighted by the heat that each mode carries, and that of the free path needn't be the product of the other two. These medians follow whichever modes still carry the heat, so more scattering can raise them.", "The carriers' speed along a direction is only its part that way, and the figures that name no direction are of the mean.", "Branches are counted from the lowest at each wavevector.", "The phonons' mesh has 1,275 wavevectors, and a listed mode's share of the heat is that of all its equivalent wavevectors together. The modes nearest Γ also stand for the longer waves that the mesh misses, so their shares, and those of the lowest frequencies, depend on the mesh. The four-phonon rates are sampled at random, so the lifetime and share of a mode that is scattered mostly that way can be far off.", "Tunnelling between branches is in the conductivity, and is left out of the shares of the heat and of the medians.", "An element's sites are numbered in the order in which the structure lists them.", "Wavevectors q are in the reciprocal axes of the conventional cell.", "The values leave out spin–orbit coupling."], "caution": "The crystal's structure or ground state is in some doubt; see the notes after the results.", "values": {"conductivity_W_per_m_K": 1.1, "conductivity_by_axis_W_per_m_K": {"a": 2.0, "b": 0.42, "c": 0.91}, "isotopically_pure_conductivity_W_per_m_K": 1.1, "conductivity_in_100_nm_grains_W_per_m_K": 0.96, "conductivity_by_axis_within_one_100_nm_grain_W_per_m_K": {"a": 1.8, "b": 0.34, "c": 0.79}, "frequency_below_which_heat_is_carried_in_100_nm_grains_cm-1": {"50%": 47, "90%": 106}, "percent_of_heat_by_the_lowest_three_branches_in_100_nm_grains": 47, "lattice_thermal_diffusivity_mm2_per_s": 0.68, "isochoric_heat_capacity_MJ_per_m3_K": 1.62, "heat_carriers": {"median_free_path_nm": 6.7, "median_speed_km_per_s": 1.5, "median_lifetime_ps": 4.2, "percent_of_heat_capacity_that_carries_half_the_heat": 2.7}, "heat_carriers_along_the_best_direction": {"median_speed_km_per_s": 1.3, "median_lifetime_ps": 3.9, "percent_of_heat_capacity_that_carries_half_the_heat": 3.0}, "heat_carriers_along_the_worst_direction": {"median_speed_km_per_s": 1.3, "median_lifetime_ps": 13, "percent_of_heat_capacity_that_carries_half_the_heat": 0.14}, "frequency_below_which_heat_is_carried_cm-1": {"50%": 42, "90%": 100}, "percent_of_heat_by_frequency_cm-1": {"0 to 20": 20, "20 to 40": 27, "40 to 60": 22, "60 to 80": 13, "80 to 100": 8, "100 to 120": 3, "120 to 140": 0, "140 to 160": 2, "over 160": 5}, "percent_of_heat_by_branch": {"1": 19, "2": 17, "3": 17, "4": 6, "5": 7, "6": 8, "7 to 24": 27}, "modes_that_carry_the_most_heat": [{"branch": 3, "at": "q = (1/17, 0, 0)", "equivalent_wavevectors": 2, "frequency_cm-1": 18, "speed_km_per_s": 3.6, "lifetime_ps": 28, "percent_of_heat": 2.2}, {"branch": 3, "at": "q = (0, 0, 1/15)", "equivalent_wavevectors": 2, "frequency_cm-1": 12, "speed_km_per_s": 2.5, "lifetime_ps": 56, "percent_of_heat": 1.9}, {"branch": 3, "at": "q = (1/17, 1/5, 1/15)", "equivalent_wavevectors": 8, "frequency_cm-1": 30, "speed_km_per_s": 3.1, "lifetime_ps": 7.3, "percent_of_heat": 1.4}, {"branch": 3, "at": "q = (1/17, 1/5, 0)", "equivalent_wavevectors": 4, "frequency_cm-1": 24, "speed_km_per_s": 3.0, "lifetime_ps": 13, "percent_of_heat": 1.3}, {"branch": 2, "at": "q = (1/17, 0, 0)", "equivalent_wavevectors": 2, "frequency_cm-1": 12, "speed_km_per_s": 2.4, "lifetime_ps": 39, "percent_of_heat": 1.3}, {"branch": 3, "at": "q = (1/17, 0, 1/15)", "equivalent_wavevectors": 4, "frequency_cm-1": 26, "speed_km_per_s": 3.6, "lifetime_ps": 9.4, "percent_of_heat": 1.2}, {"branch": 1, "at": "q = (1/17, 1/5, 1/15)", "equivalent_wavevectors": 8, "frequency_cm-1": 14, "speed_km_per_s": 1.9, "lifetime_ps": 18, "percent_of_heat": 1.2}, {"branch": 3, "at": "q = (0, 1/5, 0)", "equivalent_wavevectors": 2, "frequency_cm-1": 17, "speed_km_per_s": 2.7, "lifetime_ps": 20, "percent_of_heat": 1.1}], "heat_capacity_weighted_anharmonic_linewidth_percent_of_frequency": 3.6, "that_linewidth_without_four_phonon_scattering_percent": 2.2, "cubic_forces_at_classical_thermal_displacements_percent_of_harmonic": 30, "four_phonon_percent_of_heat_carrying_phonons_scattering": 23, "tunnelling_percent_of_conductivity": 10}, "structure": {"cell": {"a": 3.957, "b": 11.177, "c": 4.582}, "sites": [["Sn", "2a", 0, 0.1385, 0], ["Ge", "2a", 0, 0.6231, 0.2657], ["Se", "2a", 0, 0.4015, 0.4047], ["Se", "2a", 0, 0.8943, 0.9075]], "relaxed_in": "r²SCAN+rVV10", "starting_structure": "a calculated one from the Open Quantum Materials Database"}, "ground_state": {"method": "r²SCAN+rVV10", "program": "dft", "energy_above_hull_meV_per_atom": 23, "magnetic_order": "none"}, "notes_on_the_results": {"notes": ["The conductivity would be 36% higher without four-phonon scattering, and 4% lower in the relaxation-time approximation.", "Our own correction for the longest sound waves, which phono3py's mesh samples poorly, gives 7% of the conductivity.", "The grains' walls are taken to scatter every phonon. The conductivity in grains includes 0.11 W/(m K) of tunnelling, which was calculated again with the walls' scattering added to the modes' widths. The values by axis within one grain include tunnelling.", "Tunnelling isn't calculated again for the mean values without four-phonon scattering and with one isotope of each element, but is held at 0.11 W/(m K).", "By the fitted force constants, the lowest optical mode at Γ is 36 cm⁻¹, moving the atoms mostly along a, with 43% of its kinetic energy on Se (28% on Se1 and 15% on Se2), 29% on Ge and 28% on Sn; and the lowest mode of the waves that double the cell, at q = (0, 1/2, 0), is 23 cm⁻¹, moving the atoms mostly along a, with 62% of its kinetic energy on Sn and 38% on Se (38% on Se2). Under 40 cm⁻¹ the fit can be off by tens of cm⁻¹, and can hide a weak instability. A mode can be low because its atoms are heavy, so these shares needn't show which atom is held most loosely.", "A separate calculation of its harmonic spectrum, by frozen waves, found no imaginary mode at its own wavevectors.", "The remaining notes are on the crystal's structure and ground state.", "At its size, the gap in r²SCAN+rVV10 is typically 20 to 40% too narrow, by our tests, and can be under half the real one."]}, "run_times": {"this_property": ["Drawing of randomly displaced supercells: 2 s on 4 vCPUs (Intel Xeon).", "r²SCAN+rVV10 single point, 180 runs: from 8 s (24 atoms, 24 k-points) to 63 s (40 atoms, 24 k-points) on 16 vCPUs, summing to 74 min.", "r²SCAN+rVV10 single point, 2 runs (24 atoms, 12 k-points): 37 to 42 s each on 4 vCPUs (Intel Xeon).", "r²SCAN DFPT permittivity and Born charges with their ground state (8 atoms, 120 k-points, 360-point k-mesh for the density and further k-points of its own for the field's response): 2.6 min on 16 vCPUs (Intel Xeon).", "phono3py and FourPhonon, phonon Boltzmann transport with three-phonon scattering and randomly sampled four-phonon processes, after a fit of force constants to given forces (8 atoms, 1,275 three-phonon q-points): 3.0 min on 16 vCPUs (Intel Xeon).", "Together these used 21 vCPU-hours."]}}